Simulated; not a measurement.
{"formula": "MgCd3(CO3)4", "space_group": "R-3", "property": "effective masses", "method": {"name": "r²SCAN without spin–orbit coupling or phonons, as the bare bands' conductivity masses, averaged over each edge's carriers at 300 K", "program": "The DFT code and BoltzTraP2 26.3.1", "known_error": "We have no test on bands as narrow as its holes', whose masses depend strongly on the functional, and whose real carriers often hop as small polarons, while in our tests the electrons' masses of 12 semiconductors were 8% off HSE06's."}, "notes": ["A carrier's mass is the harmonic mean over directions.", "The distance to the next band is the least at one k-point, among the states within 0.1 eV of the edge.", "Values are capped at 50 mₑ. A heavier mass is only rough, and the interpolation's noise can make it far too light.", "The calculated cell is nearly 2 copies of a smaller one. That folds the bands, so the next band can be the same one, brought from another wavevector.", "The remaining notes are on the crystal's structure and ground state.", "The gap in r²SCAN is typically 20 to 30% too narrow, by our tests."], "structure": {"cell": {"a": 4.859, "c": 31.943}, "sites": [["Mg", "3a", 0, 0, 0], ["Cd", "3b", 0, 0, 0.5], ["Cd", "6c", 0, 0, 0.2545], ["C", "6c", 0, 0, 0.1233], ["C", "6c", 0, 0, 0.3709], ["O", "18f", 0.0045, 0.2666, 0.8767], ["O", "18f", 0.0331, 0.7534, 0.6289]], "relaxed_in": "r²SCAN", "starting_structure": "a calculated one from the Materials Project"}, "values": {"electron_mass_mₑ": 0.69, "electron_masses_by_direction_mₑ": {"in the ab plane": 0.5, "along c": 3.2}, "electron_density_of_states_mass_mₑ": 0.86, "effective_density_of_conduction_states_at_300_K_per_cm3": 2e+19, "distance_to_the_next_conduction_band_eV": 0.19, "hole_mass_mₑ": 3.6, "hole_masses_by_direction_mₑ": {"in the ab plane": 2.4, "along c": "over 50"}, "hole_density_of_states_mass_mₑ": 12, "effective_density_of_valence_states_at_300_K_per_cm3": 1e+21, "distance_to_the_next_valence_band_eV": 0.01}, "ground_state": {"method": "r²SCAN", "program": "dft", "energy_above_hull_meV_per_atom": 2, "magnetic_order": "none"}, "notes_on_the_results": {"notes": ["Holes: 2.38 mₑ in the ab plane and 470 along c, with a harmonic mean of 3.56. Their density-of-states mass, with all bands and valleys, is 11.8 mₑ. At the edge's own wavevector, the next band lies 0.34 eV lower. Among the states within 0.1 eV of the edge, that vertical distance falls to about 0.01 eV."]}, "run_times": {"this_property": ["r²SCAN single point with band energies, 5 runs (20 atoms, 49 k-points): from 7 s (bands at 56 k-points) to 21 s (bands at 320 k-points) on 16 vCPUs, summing to 61 s.", "BoltzTraP2, band interpolation and Boltzmann transport (20 atoms, 4 bands, 470 irreducible k-points): 5 s on 4 vCPUs (Intel Xeon).", "Together these used 17 vCPU-minutes."]}}